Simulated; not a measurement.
{"formula": "RbCl", "space_group": "Fm-3m", "property": "relaxed structure and ground state", "method": {"name": "rev-vdW-DF2", "program": "VASP 6.6.1", "in_general": "The crystal is relaxed with density functional theory in VASP, a plane-wave PAW code, using rev-vdW-DF2, a nonlocal van der Waals functional, with spin. DFT starts from a learned potential's guess (PET-MAD or PET-OMat) where that lies near the starting structure, and from the starting structure too where the guess goes far. A few collinear magnetic orders are tried wherever a moment survives, and the relaxation keeps the starting symmetry unless such an order lowers it. All this is at 0 K, for perfectly ordered crystals, without zero-point energy, spin–orbit coupling or a Hubbard U. VASP gives the energies, forces and stresses, and our own optimiser moves the atoms and the cell, with the stress corrected for the finite cutoff."}, "structure": {"cell": {"a": 6.57}, "sites": [["Rb", "4a", 0, 0, 0], ["Cl", "4b", 0.5, 0.5, 0.5]], "relaxed_in": "rev-vdW-DF2", "starting_structure": "a measured one from the Crystallography Open Database", "before_relaxation": {"space_group": "Fm-3m", "cell": {"a": 6.579}, "sites": [["Rb", "4a", 0, 0, 0], ["Cl", "4b", 0.5, 0.5, 0.5]]}}, "values": {"volume_Å3_per_atom": 35.44, "density_g_per_cm3": 2.83, "formation_energy_eV_per_atom": -2.115, "band_gap_eV": 4.79, "least_direct_gap_eV": 4.79, "magnetic_order": "none"}, "measured": ["Measured at an unlisted temperature: a = 6.579 Å (source paper unknown; COD 9009736). That cell is probably in the old kX units, and so may be 0.2% too short. The relaxed volume is 0.4% smaller."], "notes_on_the_results": {"notes": ["Relaxed RbCl: space group Fm-3m, 2 atoms in the primitive cell, 35.44 Å³ per atom, 2.83 g/cm³", "Neighbours: Rb has 6 Cl at 3.28 Å [RbCl₆ octahedron]. Cl has 6 Rb at 3.28 Å.", "Formation energy: −2.115 eV per atom, from bcc Rb (space group Im-3m) and Cl₂ molecules.", "Magnetism: no moments survive from a start with parallel spins.", "Band gap (rev-vdW-DF2): 4.79 eV, direct, at Γ."]}, "run_times": {"this_calculation": ["VASP, rev-vdW-DF2 single point (2 atoms, 4×4×4 k-mesh, spin-polarised, light settings): 13 s on 16 vCPUs (AMD EPYC).", "The learned potential PET-OMat, finite-difference Hessian to precondition DFT's relaxation, 2 runs (2 atoms): 7 to 11 s each on 4 vCPUs (AMD EPYC).", "VASP, rev-vdW-DF2 relaxation, 2 runs (2 atoms, 3 steps): 25 s (4×4×4 k-mesh) and 37 s (7×7×7 k-mesh) on 16 vCPUs (AMD EPYC).", "VASP, rev-vdW-DF2 single point with band energies (2 atoms, 5×5×5 k-mesh, bands at 49 k-points): 16 s on 16 vCPUs (AMD EPYC).", "Together these used 25 vCPU-minutes."]}}